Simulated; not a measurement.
{"formula": "Zr6GaC4", "space_group": "Cmcm", "property": "surface energy and work function", "of": {"face": "(0 2 1)", "termination": "half a plane of Zr, with ZrGa at 0.39 Å beneath it as cut"}, "method": {"name": "r²SCAN on a slab", "program": "dft", "known_error": "In our r²SCAN tests on four faces of Fe and Ni, work functions were 0.25 to 1.0 eV too low, and Fe's mean surface energy matched measurement; other magnets' are untested."}, "notes": ["The slab was started in the crystal's magnetic order, and no other was tried at the face.", "The surface stress is rough: in our test on one face of a metal, it went from 0.8 to 1.9 N/m with the mesh and the thickness.", "The cut leaves half of one plane on each side, and a face that ends in a whole plane can have very different values.", "The cut breaks 28.7 Zr–Zr (3.17 to 3.40 Å), 14.4 Zr–C (2.24 to 2.41 Å) and 12.8 Zr–Ga (2.81 Å) bonds per nm², for the two new faces together.", "The slab is bare and stoichiometric. A learned potential (PET-OMat) chose its cut and starting positions, from which r²SCAN relaxed it. A reconstruction may have been missed, and no other thickness was tried."], "caution": "The crystal's structure or ground state is in some doubt; see the notes after the results.", "values": {"surface_energy_J_per_m2": 2.73, "work_function_eV": 3.36, "tensile_surface_stress_averaged_over_directions_N_per_m": 1.6, "outer_atoms_move_out_from_slab_middle_A": {"Zr": -0.3}}, "structure": {"cell": {"a": 3.387, "b": 11.233, "c": 17.623}, "sites": [["Zr", "4a", 0, 0, 0], ["Zr", "4c", 0, 0.149, 0.25], ["Zr", "8f", 0, 0.2747, 0.578], ["Zr", "8f", 0, 0.4622, 0.1499], ["Ga", "4c", 0, 0.8391, 0.25], ["C", "8f", 0, 0.0892, 0.1226], ["C", "8f", 0, 0.3613, 0.0401]], "relaxed_in": "r²SCAN", "starting_structure": "a calculated one from the Alexandria database", "slab": {"atoms": 88, "thickness_A": 10.7, "surface_cell": {"a": 6.77, "b": 18.57, "gamma": 84.8}}}, "ground_state": {"method": "r²SCAN", "program": "dft", "energy_above_hull_meV_per_atom": 0, "magnetic_order": "ferromagnetic", "kind_of_order_is_decided_in_this_method": false}, "notes_on_the_results": {"notes": ["Another cut of this face gives 2.84 J/m², as the mean of its two sides.", "The remaining notes are on the crystal's structure and ground state.", "The magnetic order is undecided, since no order with opposed spins was tried. DFT often gives a metal weak moments that the real one lacks, so this one's may not be real."]}, "run_times": {"this_property": ["The learned potential PET-OMat, first guess at the structure, which DFT may not use (22 atoms): 7 s on 4 vCPUs (Intel Xeon).", "The learned potential PET-OMat, screening and relaxations of candidate slabs, 4 runs: from 65 s (at most 96 atoms, 1 face) to 4.8 min (at most 96 atoms, 11 faces) on 16 vCPUs (AMD EPYC), summing to 8.8 min.", "r²SCAN relaxation in a fixed cell, 4 runs (spin-polarised, cell with vacuum): from 2.1 min (22 atoms, 121 k-points, 5 steps) to 9.0 min (88 atoms, 12 k-points, 7 steps) on 16 vCPUs (AMD EPYC), summing to 19 min.", "r²SCAN single point, 8 runs (spin-polarised): from 2.3 min (22 atoms, 256 k-points, cell with vacuum) to 17 min (88 atoms, 24 k-points, cell with vacuum) on 16 vCPUs (AMD EPYC), summing to 41 min.", "Together these used 18 vCPU-hours.", "These runs were for 4 cuts of its faces together."]}}